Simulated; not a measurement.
{"formula": "Ca6Al2Bi", "space_group": "Immm", "property": "orbital make-up of the electronic states", "method": {"name": "r²SCAN, with Löwdin's projections of the states", "program": "our DFT code", "known_error": "In our tests on 61 crystals, our DFT code and VASP agreed within 0.05 eV on a centre and 1 point on a share nine times in ten, but another choice of orbitals often changes a share by 10 to 60% of itself, and typically moves a centre by 0.1 eV, or by 0.3 for an early metal's d and 0.7 for a metal's p."}, "notes": ["Our DFT code projects the states on free atoms' orbitals, made orthogonal by Löwdin's method, and our own script averages over energy, so counts and shares are approximate.", "A shell's centre is the mean energy of the middle 80% of its filled states, over all its element's atoms, and its marks are the means around their 10% and 90% points. Its count includes its share of the bonds, so a formally empty shell has one too.", "Energies are from the Fermi level, and states are counted down to −17 eV. A shell may have gaps between its marks, so its centre is a mean and needn't be a level. Weight in a distant band can pull a mark far out, and the centre too.", "Densities of states are of both spins, and are converged to about 5%, except beside narrow peaks and in dips. Those at the Fermi level are averaged over about 0.1 eV, so beside a steep edge they take in its tail.", "The rest of the states lies in shells that aren't named, such as most elements' outer s, or in no orbital, as between the atoms. Most metals' empty p shells aren't projected on, so their neighbours' counts and shares take in part of that weight.", "The empty d shell of Ca is projected on for the shares, and not for the counts.", "The d shell of Ca is wide enough to take in part of the neighbours' states, so its weight at the Fermi level can be too high.", "These states are calculated without spin–orbit coupling, which would split Bi 6p."], "caution": "The crystal's structure or ground state is in some doubt; see the notes after the results.", "structure": {"cell": {"a": 10.124, "b": 10.228, "c": 11.329}, "sites": [["Ca", "8l", 0, 0.2895, 0.2413], ["Ca", "8m", 0.2031, 0, 0.1737], ["Ca", "8n", 0.2713, 0.3152, 0], ["Al", "4g", 0, 0.1364, 0], ["Al", "4i", 0, 0, 0.3868], ["Bi", "2b", 0, 0.5, 0.5], ["Bi", "2d", 0.5, 0, 0.5]], "relaxed_in": "r²SCAN", "starting_structure": "a calculated one from the Alexandria database"}, "values": {"filled_shells": {"Al 3p": {"electrons_per_atom": 3.3, "centre_eV": -1.35, "lower_mark_eV": -3.6, "upper_mark_eV": -0.3}, "Bi 6s": {"electrons_per_atom": 1.9, "centre_eV": -10.9, "lower_mark_eV": -11.0, "upper_mark_eV": -9.2}, "Bi 6p": {"electrons_per_atom": 4.7, "centre_eV": -2.37, "lower_mark_eV": -3.3, "upper_mark_eV": -1.1}}, "states_at_the_fermi_level_per_eV_per_atom": 0.63, "mean_states_per_eV_per_atom_in_ranges_from_the_fermi_level": {"−1.5 to 0 eV": 0.64, "−0.3 to 0 eV": 0.71, "0 to 0.3 eV": 0.74, "0 to 1.5 eV": 0.75}, "shares_at_the_fermi_level_percent": {"Ca 3d": 53, "Al 3p": 23, "Bi 6p": 2, "the rest": 21}, "states_at_the_fermi_level_per_eV_per_atom_of_its_element": {"Ca 3d": 0.5, "Al 3p": 0.65, "Bi 6s": 0.014, "Bi 6p": 0.13}}, "ground_state": {"method": "r²SCAN", "program": "our DFT code", "energy_above_hull_meV_per_atom": 77, "magnetic_order": "none", "kind_of_order_is_decided_in_this_method": false}, "notes_on_the_results": {"notes": ["Within 1.5 eV of the Fermi level the density of states, per eV and atom and averaged over about 0.1 eV, is highest (1.15) at the upper end of that range. Within 1.5 eV of the Fermi level it is lowest (0.48) at −1.15 eV.", "The remaining notes are on the crystal's structure and ground state.", "The magnetic order is undecided, since the lowest states are too close to rank with confidence."]}, "run_times": {"this_property": ["Our DFT code, r²SCAN single point with density of states, 2 runs (18 atoms, 5×5×5 k-mesh, 9×9×9 k-mesh for the density of states): 60 to 64 s each on 16 vCPUs (AMD EPYC).", "Of these, the runs added for the analysis of the shells (methods run: r²SCAN) used 16 vCPU-minutes.", "Of these, the runs added for the analysis of the Fermi level (methods run: r²SCAN) used 17 vCPU-minutes.", "A calculation may also rest on runs that weren't added for it."]}}